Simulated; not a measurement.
{"formula": "Ca3AlP3", "space_group": "Pnma", "property": "point defect", "of": {"defect": "Ca on Al's site"}, "method": {"name": "HSE06 supercell at one k-point, with the atoms held where r²SCAN left them after a search in PBEsol, and corrected for its size", "program": "VASP 6.6.1, with our DFT code for the band gap and the permittivities, and pydefect 0.10.1 for the correction", "known_error": "This sort of defect wasn't checked systematically, but donors' levels deeper than 0.1 eV were 0.3 eV from measured ones on average, and anion vacancies' 0.5 eV; it binds localised holes less deeply than our study in r²SCAN, by up to 2 eV in the widest gaps."}, "notes": ["Charges from +1 to −1 were calculated, in a supercell of 84 atoms whose images lie 12.0 Å apart. There, at one mean-value k-point, away from Γ, VASP relaxed nine defect structures with PBEsol, and then, with r²SCAN, the best at each charge that the defect held. A relaxation stops, often at its first step in the second functional, once it is predicted to gain under 4 meV more in the first or 8 meV in the second, and that gain is counted. One that runs out of steps may have up to 50 meV left. The size correction (after Kumagai and Oba) uses a static permittivity of 15.0 to 16.9 by axis.", "This Ca has no valence electron left to give once the defect's charge is −1, so at +1 the further holes are on the host's atoms. Only the nearest neighbours are listed, so longer bonds may be left out.", "The remaining notes are on the crystal's structure and ground state.", "The gap in r²SCAN is typically 20 to 30% too narrow, by our tests."], "caution": "Some of these results are doubtful; see the notes after them.", "values": {"host_band_gap_eV": 1.56, "stable_charges": [1, 0, -1], "further_charges_may_be_stable": true, "transition_levels": [{"charges": "+1/0", "above_valence_band_eV": 0.0, "below_conduction_band_eV": 1.56}, {"charges": "0/-1", "above_valence_band_eV": 0.1, "below_conduction_band_eV": 1.45}]}, "structure": {"cell": {"a": 11.985, "b": 4.072, "c": 13.081}, "sites": [["Ca", "4c", 0.0716, 0.25, 0.1043], ["Ca", "4c", 0.2732, 0.25, 0.2902], ["Ca", "4c", 0.3548, 0.25, 0.001], ["Al", "4c", 0.0568, 0.25, 0.7027], ["P", "4c", 0.0414, 0.25, 0.3506], ["P", "4c", 0.0976, 0.25, 0.8822], ["P", "4c", 0.24, 0.25, 0.6271]], "relaxed_in": "r²SCAN", "starting_structure": "a calculated one from the Alexandria database"}, "ground_state": {"method": "r²SCAN", "program": "our DFT code", "energy_above_hull_meV_per_atom": 0, "magnetic_order": "none"}, "notes_on_the_results": {"notes": ["VASP then ran HSE06 on three of the defect's structures and on the perfect cell, with the atoms held. Those are the states that were stable in r²SCAN or might become so, and the hybrid hasn't tested any other charge. The valence-band top is the perfect cell's highest level, moved by r²SCAN's step from its k-point to the true top, and the gap of 1.6 eV is HSE06's by our DFT code.", "As the Fermi level rises through the gap, the defect's charge goes from +1 to 0, then −1. (+1/0) lies 0.00 eV above the valence-band top and 1.56 eV below the conduction-band bottom. (0/−1) lies 0.10 eV above the valence-band top and 1.45 eV below the conduction-band bottom.", "Counting from the valence-band top, the study from r²SCAN's energies, in the same gap, has (0/−1) at 0.26 eV. That study's energy at a charge of 0 isn't plain r²SCAN's, whose self-interaction tends to spread a carrier. The trapped hole's energy is taken from its orbital, as calculated in the same structure without that carrier.", "At a charge of −1, it has 4 P at 2.69 to 2.82 Å and 2 Ca at 3.24 Å, where Al had 4 P at 2.40 to 2.45 Å and 2 Ca at 3.10 Å, and lies 0.3 Å off the site. At a charge of 0, with one unpaired electron and 56% of the atoms' spin on two P, it has 4 P at 2.68 to 2.82 Å, where Al had 4 P at 2.40 to 2.45 Å, and lies 0.3 Å off the site. At a charge of +1, it has 4 P at 2.66 to 2.85 Å, where Al had 4 P at 2.40 to 2.45 Å, and lies 0.8 Å off the site, and 2 P atoms have moved 0.7 to 0.8 Å off their sites, and two P have formed a bond of 2.44 Å.", "No starting structure put a second hole into the first one's distortion, so a state with two may lie lower than any here, which would deepen its level or add one.", "The charge 0 is stable by only 0.05 eV, which is within this method's error, so it may not be stable at all. The level (+1/0) lies so near the valence-band top that the charge +1 may not be stable.", "The remaining notes are on the crystal's structure and ground state.", "Learned potentials relaxed some other structures of this formula and put them higher, and DFT didn't calculate them, so one may still be lower."]}, "run_times": {"this_property": ["Our DFT code, r²SCAN single point (28 atoms, 20 k-points): 18 s on 4 vCPUs (AMD EPYC).", "Our DFT code, HSE06 single point (28 atoms, 24 k-points): 2.5 min on 32 vCPUs (AMD EPYC).", "Our DFT code, r²SCAN single point with band energies (28 atoms, 32 k-points, bands at 4 k-points): 25 s on 4 vCPUs (AMD EPYC).", "Our DFT code, r²SCAN DFPT Γ-point phonons, permittivity and Born charges with their ground state (28 atoms, 40 k-points, further k-points of its own for the field's response): 2.8 min on 16 vCPUs (AMD EPYC).", "pydefect, finite-size charge corrections, 17 runs: 2 to 5 s each on 4 vCPUs (AMD EPYC), summing to 51 s.", "Its runs, timed or not, include those on the perfect crystal, and the semilocal search for the defect's structures."]}}